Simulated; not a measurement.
{"formula": "Mg2Si", "space_group": "Fm-3m", "property": "relaxed structure and ground state", "method": {"name": "r²SCAN-L", "program": "VASP 6.6.1", "in_general": "The crystal is relaxed with density functional theory in VASP, a plane-wave PAW code, using r²SCAN-L, a meta-GGA functional that takes the density's Laplacian in place of the orbitals' kinetic energy, with spin. DFT starts from a learned potential's guess (PET-MAD or PET-OMat) where that lies near the starting structure, and from the starting structure too where the guess goes far. A few collinear magnetic orders are tried wherever a moment survives, and the relaxation keeps the starting symmetry unless such an order lowers it. All this is at 0 K, for perfectly ordered crystals, without zero-point energy, spin–orbit coupling, a Hubbard U or long-range dispersion forces. VASP gives the energies, forces and stresses, and our own optimiser moves the atoms and the cell, with the stress corrected for the finite cutoff. With moments it converges badly in VASP at these settings. In our tests on 16 small magnets a tenth of its runs failed, and only four crystals had a result after four or more hours on 16 CPUs. Four elements that it doesn't take here converged in it to energies that seem too low by over 0.1 eV per atom, and a compound could do the same.", "caveats": ["In our tests this functional took one or more elements, which it isn't run on, to energies that seem too low by over 0.1 eV per atom. A compound could do the same."]}, "structure": {"cell": {"a": 6.288}, "sites": [["Mg", "8c", 0.25, 0.25, 0.25], ["Si", "4a", 0, 0, 0]], "relaxed_in": "r²SCAN-L", "starting_structure": "a measured one from the Crystallography Open Database", "before_relaxation": {"space_group": "Fm-3m", "cell": {"a": 6.35}, "sites": [["Mg", "8c", 0.25, 0.25, 0.25], ["Si", "4a", 0, 0, 0]]}}, "values": {"volume_Å3_per_atom": 20.72, "density_g_per_cm3": 2.05, "formation_energy_eV_per_atom": -0.19, "band_gap_eV": 0.42, "least_direct_gap_eV": 2.37, "magnetic_order": "none"}, "measured": ["Measured at an unlisted temperature: a = 6.350 Å (Zeitschrift für Metallkunde 66, 605, 1975; COD 1537740). The relaxed volume is 2.9% smaller."], "notes_on_the_results": {"notes": ["Relaxed Mg₂Si: space group Fm-3m, 3 atoms in the primitive cell, 20.72 Å³ per atom, 2.05 g/cm³", "Neighbours: Mg has 4 Si at 2.72 Å and 6 Mg at 3.14 Å. Si has 8 Mg at 2.72 Å [cube].", "Formation energy: −0.190 eV per atom, from hcp Mg (space group P6_3/mmc) and Si (space group Fd-3m).", "Magnetism: no moments survive from a start with parallel spins.", "Band gap (r²SCAN-L): 0.42 eV, indirect, from Γ to X. The least direct gap is 2.37 eV, at L."]}, "run_times": {"this_calculation": ["VASP, r²SCAN-L single point, 2 runs (3 atoms): 3.3 min (7×7×7 k-mesh) and 3.7 min (4×4×4 k-mesh, spin-polarised, light settings) on 4 vCPUs (AMD EPYC).", "The learned potential PET-OMat, finite-difference Hessian to precondition DFT's relaxation (3 atoms): 11 s on 4 vCPUs (AMD EPYC).", "VASP, r²SCAN-L relaxation (3 atoms, 6×6×6 k-mesh, 2 steps): 5.7 min on 4 vCPUs (AMD EPYC).", "VASP, r²SCAN-L single point with band energies (3 atoms, 7×7×7 k-mesh, bands at 146 k-points): 6.4 min on 4 vCPUs (AMD EPYC).", "Together these used 77 vCPU-minutes."]}}